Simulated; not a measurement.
{"formula": "Cs2O2", "space_group": "Immm", "property": "point defect", "of": {"defect": "C on O's site"}, "method": {"name": "r²SCAN+rVV10 supercell at one k-point, searched from several starting structures in PBEsol, corrected for its size, and set against HSE06's band edges", "program": "VASP 6.6.1, with our DFT code for the band edges and the permittivity, and pydefect 0.10.1 for the correction", "known_error": "Twenty-four acceptors' levels were 0.26 eV from measured ones on average, and mostly too deep; formation energies were 0.5 eV off for Schottky and Frenkel pairs, nearly all in halides, and a like calculation of neutral oxygen vacancies was 0.8 eV off."}, "notes": ["Charges from +2 to −2 were calculated, in a supercell of 48 atoms whose images lie 9.8 Å apart. There, at one mean-value k-point, away from Γ, VASP relaxed 18 defect structures with PBEsol, and then, with r²SCAN+rVV10, the best at each charge that the defect held. A relaxation stops, often at its first step in the second functional, once it is predicted to gain under 4 meV more in the first or 8 meV in the second, and that gain is counted. One that runs out of steps may have up to 50 meV left. The size correction (after Kumagai and Oba) uses a static permittivity of 6.7 to 7.4 by axis.", "O₂ is taken as no richer than at 1000 K and 1 bar, and all else is at 0 K.", "The remaining notes are on the crystal's structure and ground state.", "The gap in r²SCAN+rVV10 is typically 20 to 30% too narrow, by our tests."], "caution": "Some of these results are doubtful; see the notes after them.", "values": {"host_band_gap_eV": 3.22, "stable_charges": [0], "transition_levels": [], "formation_energy_with_fermi_level_at_valence_band_top_eV": {"0": 4.33, "-1": 7.89}, "formation_energy_with_fermi_level_in_mid_gap_eV": 4.33, "growth_for_these_energies": {"favours_the_defect": "most", "chemical_potentials_from_elements_at_0_K_eV": {"C": -5.42, "O": -1.31}, "in_equilibrium_with": ["solid Cs₂O from the Materials Project", "solid Cs₂CO₃ from the Materials Project"]}}, "structure": {"cell": {"a": 4.258, "b": 6.384, "c": 7.483}, "sites": [["Cs", "4i", 0, 0, 0.2517], ["O", "4g", 0, 0.383, 0]], "relaxed_in": "r²SCAN+rVV10", "starting_structure": "a measured one from the Crystallography Open Database"}, "ground_state": {"method": "r²SCAN+rVV10", "program": "our DFT code", "energy_above_hull_meV_per_atom": 0, "magnetic_order": "none"}, "notes_on_the_results": {"notes": ["Aligned by the mean electrostatic potential, HSE06's valence-band top lies 0.76 eV below r²SCAN+rVV10's, and its conduction-band bottom 0.39 eV above r²SCAN+rVV10's, whose gap is 2.08 eV with the supercell's settings. Unless it is said below, a deep level stays put while those edges move, so its depth changes by that edge's shift.", "The defect is neutral at every Fermi level, with no level in the gap. No negative state was found to be stable in the gap (though the crossing (0/−1) lies only 0.33 eV inside the conduction band).", "At a charge of 0, it has 2 O at 1.29 to 1.33 Å, where O had 1 O at 1.49 Å, and one O atom has moved 3.1 Å towards the defect's site.", "With the Fermi level at the valence-band top, the formation energy is 6.24 eV at a charge of +2 and 6.13 eV at +1. By these runs those charges are never stable, and in a larger cell the defect may not keep them.", "At a charge of −1, where it isn't stable, the last carriers may be the band's own, which only so small a cell holds near the defect. Only the nearest neighbours are listed, so longer bonds may be left out. HSE06 often makes so wide a gap too narrow, by a few tenths of an eV or, in the widest, by over 2 eV, so levels may lie further from one edge or both than is given, and one just inside the true gap may be missed. The edges' error also passes into the formation energies of charged states, and of those with a shallow or localised carrier."]}, "run_times": {"this_property": ["Our DFT code, r²SCAN single point, 2 runs (4 atoms): 4 s (96 k-points) and 6 s (360 k-points) on 4 vCPUs (AMD EPYC).", "Our DFT code, r²SCAN single point with band energies, 3 runs (4 atoms, 96 k-points): from 4 s (bands at 15 k-points) to 7 s (bands at 126 k-points) on 4 vCPUs (AMD EPYC), summing to 15 s.", "Our DFT code, HSE06 single point with band energies (4 atoms, 108 k-points, bands at 2 k-points): 27 s on 16 vCPUs (Intel Xeon).", "Our DFT code, r²SCAN single point with band energies (4 atoms, 192 k-points, bands at 4 k-points): 3 s on 4 vCPUs (AMD EPYC 9R45).", "Our DFT code, r²SCAN DFPT Γ-point phonons, permittivity and Born charges with their ground state (4 atoms, 160 k-points, further k-points of its own for the field's response): 28 s on 4 vCPUs (Intel Xeon 6975P-C).", "pydefect, finite-size charge corrections, 17 runs: 2 to 3 s each on 4 vCPUs (AMD EPYC), summing to 41 s.", "Its runs, timed or not, include those on the perfect crystal, and any on an element, but not those behind its hull of competing phases."]}}